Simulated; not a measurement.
{"formula": "Sr2MnWO6", "space_group": "Fm-3m", "property": "magnetic ground state among collinear orders", "method": {"name": "r²SCAN+U (U = 1.7 eV on Mn and 3 eV on W)", "program": "dft", "known_error": "On oxides and halides with a U in our tests, it told rightly whether a magnet has a net moment or is an antiferromagnet in 158 of 184, missed measured ordered moments by 0.3 μB on average, and gave an order to 10 of 11 that really have none. Its competing phases and elements may have used any of our builds. Put on one zero, their energies agreed within 0.13 meV per atom in nine of ten, but about one magnetic run in fifty ended in another state."}, "notes": ["The moments are spins alone, and a site's is that within a sphere whose radius is about 0.4 of its atom's shortest bond.", "The values with spin–orbit coupling rest on a further run, with no atom moved and the spins started along c. All the others leave it out.", "In our tests on oxides of divalent Mn or Ni, the gap in r²SCAN with a U was mostly too narrow, by up to 1.8 eV."], "caution": "Some of these results are doubtful; see the notes after them.", "structure": {"cell": {"a": 8.054}, "sites": [["Sr", "8c", 0.25, 0.25, 0.25], ["Mn", "4a", 0, 0, 0], ["W", "4b", 0.5, 0.5, 0.5], ["O", "24e", 0.2625, 0, 0]], "relaxed_in": "r²SCAN+U (U = 1.7 eV on Mn and 3 eV on W)", "starting_structure": "a calculated one from the Materials Project"}, "values": {"magnetic_order": "antiferromagnetic", "kind_of_order_is_decided_in_this_method": true, "net_moment_μB_per_formula_unit": 0.0, "site_moments_μB": {"Mn": [4.15, -4.15]}, "with_spin_orbit": {"sizes_of_spin_moments_μB": {"Mn": 4.15}}, "without_it_on_the_same_k_points": {"sizes_of_spin_moments_μB": {"Mn": 4.15}}, "list_of_orders": [{"order": "the ground state's order (spins opposed in half of the Mn–Mn pairs at 5.70 Å)", "energy_meV_per_magnetic_atom": -13.6}, {"order": "spins opposed in 2/3 of the Mn–Mn pairs at 5.70 Å", "energy_meV_per_magnetic_atom": -9.7}, {"order": "parallel spins", "energy_meV_per_magnetic_atom": 0}]}, "ground_state": {"method": "r²SCAN+U", "program": "dft", "energy_above_hull_meV_per_atom": 28}, "notes_on_the_results": {"notes": ["By their coarse meshes of k-points, the list's energies can be several meV off.", "The crystal lies 28 meV per atom above another structure of this formula, a measured one (COD 1532958) in space group P2_1/c.", "Spins are opposed in half of the Mn–Mn pairs at 5.70 Å and in all at 8.05 Å. The spins form alternating (111) layers, 4.7 Å apart.", "This is the lowest state found from three collinear starts. The list's distances and energies, per Mn, are from rougher runs with fewer k-points, on the structure relaxed from parallel spins. With the full k-points, and relaxed only where that promised a gain, this state lies 13.3 meV per Mn below parallel spins. Relaxing this order promised next to no gain, so its structure is the one to which the parallel start relaxed."]}}